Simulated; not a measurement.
{"formula": "Lu3Mg2MnS8", "space_group": "R-3m", "property": "orbital make-up of the electronic states", "method": {"name": "r²SCAN, with Löwdin's projections of the states", "program": "our DFT code", "known_error": "In our tests on 61 crystals, our DFT code and VASP agreed within 0.05 eV on a centre and 1 point on a share nine times in ten, but another choice of orbitals often changes a share by 10 to 60% of itself, and typically moves a centre by 0.1 eV, or by 0.3 for an early metal's d and 0.7 for a metal's p."}, "notes": ["Our DFT code projects the states on free atoms' orbitals, made orthogonal by Löwdin's method, and our own script averages over energy, so counts and shares are approximate.", "A shell's centre is the mean energy of the middle 80% of its filled states, over all its element's atoms, and its marks are the means around their 10% and 90% points. Its count includes its share of the bonds, so a formally empty shell has one too.", "Energies are from the Fermi level, and states are counted down to −12 eV, or −17 for Lu 5d and S 3p. A shell may have gaps between its marks, so its centre is a mean and needn't be a level. Weight in a distant band can pull a mark far out, and the centre too.", "Densities of states are of both spins, and are converged to about 5%, except beside narrow peaks and in dips. Those at the Fermi level are averaged over about 0.1 eV, so beside a steep edge they take in its tail.", "The rest of the states lies in shells that aren't named, such as most elements' outer s, or in no orbital, as between the atoms. Most metals' empty p shells aren't projected on, so their neighbours' counts and shares take in part of that weight.", "The d shell of Lu is wide enough to take in part of the neighbours' states, so its weight in the filled states and at the Fermi level can be too high.", "r²SCAN puts Lu's filled 4f levels too high, so their centre is too shallow.", "These states are calculated without spin–orbit coupling, which would split Lu 4f.", "The remaining notes are on the crystal's structure and ground state.", "Without a U, r²SCAN can turn an insulating sulfide or selenide with moments into a metal, as r²SCAN did GaV₄S₈ in our tests, though most such metals had no gap in HSE06 either.", "r²SCAN can give a metal moments that are too large, or that the real one lacks, and can choose the wrong order."], "caution": "The crystal's structure or ground state is in some doubt; see the notes after the results.", "values": {"filled_shells": {"Lu 5d": {"electrons_per_atom": 1.9, "centre_eV": null, "lower_mark_eV": null, "upper_mark_eV": -1.8}, "Lu 4f": {"electrons_per_atom": 14.0, "centre_eV": -4.13, "lower_mark_eV": -4.2, "upper_mark_eV": -4.0}, "Mn 3d": {"electrons_per_atom": 5.2, "centre_eV": -3.37, "lower_mark_eV": -4.4, "upper_mark_eV": -1.5}, "S 3p": {"electrons_per_atom": 4.9, "centre_eV": -2.6, "lower_mark_eV": -4.3, "upper_mark_eV": -1.2}}, "states_at_the_fermi_level_per_eV_per_atom": 0.2, "mean_states_per_eV_per_atom_in_ranges_from_the_fermi_level": {"−1.5 to 0 eV": 0.4, "−0.3 to 0 eV": 0.14, "0 to 0.3 eV": 0.23, "0 to 1.5 eV": 0.047}, "shares_at_the_fermi_level_percent": {"S 3p": 63, "Mn 3d": 28, "Lu 5d": 4, "the rest": 5}, "states_at_the_fermi_level_per_eV_per_atom_of_its_element": {"Lu 5d": 0.033, "Lu 4f": 0.002, "Mn 3d": 0.78, "S 3p": 0.22}}, "structure": {"cell": {"a": 7.673, "c": 18.514}, "sites": [["Lu", "9d", 0.5, 0, 0.5], ["Mg", "6c", 0, 0, 0.375], ["Mn", "3a", 0, 0, 0], ["S", "6c", 0, 0, 0.2444], ["S", "18h", 0.1546, 0.8454, 0.0804]], "relaxed_in": "r²SCAN", "starting_structure": "a calculated one from the Materials Project"}, "ground_state": {"method": "r²SCAN", "program": "our DFT code", "energy_above_hull_meV_per_atom": 50, "magnetic_order": "ferromagnetic"}, "notes_on_the_results": {"notes": ["Part of Lu 5d lies far down, among the s bands, which pull its lower mark down to −12.4 eV, and can pull its centre too, which comes out at −4.48 eV, so neither is given as a value.", "Within 1.5 eV of the Fermi level the density of states, per eV and atom and averaged over about 0.1 eV, is highest (1.00) at −1.40 eV. Unaveraged, it is under 0.002, as in a gap or a very light band, from about +0.36 to +1.51 eV.", "The remaining notes are on the crystal's structure and ground state.", "The Mn ions lie on a symmetry axis and, by a rough count from the net moment, may have their d level partly filled. Uniform strains that split it led to no clearly lower state, but no run started from a Jahn–Teller distortion that alternates from ion to ion. So r²SCAN could have missed a gap that needs such a distortion, or an order of the orbitals or charges."]}, "run_times": {"this_property": ["Our DFT code, r²SCAN single point with density of states (14 atoms, 6×6×6 k-mesh, 11×11×11 k-mesh for the density of states, spin-polarised): 2.4 min on 16 vCPUs (Intel Xeon)."]}}